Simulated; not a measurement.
{"formula": "TaTe2", "space_group": "C2/m", "property": "lattice thermal conductivity", "of": {"temperature_K": 300}, "method": {"name": "the phonons' Boltzmann equation by relaxation times, with three-phonon and isotope scattering but none by electrons, and wave-like tunnelling between branches, on forces from r²SCAN+rVV10", "program": "The DFT code and phono3py 4.13, with our own scripts for the force constants", "known_error": "In our tests near 300 K, some in PBEsol, crystals that were too anharmonic for this method or had imaginary modes came out at 0.3 to 4 times the measured value."}, "notes": ["The supercells' electrons are smeared by 0.2 eV, which weakens any anomaly that comes from the Fermi surface.", "Wavevectors q are in the reciprocal axes of the conventional cell.", "The values leave out spin–orbit coupling."], "caution": "Some of these results are doubtful; see the notes after them.", "structure": {"cell": {"a": 14.876, "b": 3.662, "c": 9.475, "beta": 111.43}, "sites": [["Ta", "2a", 0, 0, 0], ["Ta", "4i", 0.3611, 0, 0.71], ["Te", "4i", 0.0058, 0, 0.3064], ["Te", "4i", 0.295, 0, 0.3804], ["Te", "4i", 0.3525, 0, 0.986]], "relaxed_in": "r²SCAN+rVV10", "starting_structure": "a measured one from the Crystallography Open Database"}, "values": {"conductivity_W_per_m_K": null}, "ground_state": {"method": "r²SCAN+rVV10", "program": "dft", "energy_above_hull_meV_per_atom": 0, "magnetic_order": "none"}, "notes_on_the_results": {"notes": ["The conductivity isn't settled, since the fitted force constants give imaginary phonons, among them one of 19i cm⁻¹ at q = (1, 4/17, −3/7) (in the Brillouin zone of C2/m), with 72% of its kinetic energy on Ta and 28% on Te, so the crystal may be unstable at 0 K in this method, though the error from the fit or the k-points can be as large in a soft mode.", "With the imaginary modes simply left out, phono3py gives 1.9 W/(m K) at 300 K, as a mean over directions, with principal values from 0.56 to 2.8. That is by relaxation times and tunnelling, and without four-phonon scattering. It may be far off, and counts as no value. In our test in DFT, five real crystals with modes of up to 110i cm⁻¹ came out at 0.3 to 1.9 times their measured conductivities.", "In r²SCAN+rVV10 the crystal has no gap, or one of under 0.1 eV. Heat that electrons carry, which is most of a good metal's, is left out, and so is their scattering of phonons. In our test, InAs, InSb and black phosphorus, whose calculated gaps are under 0.1 eV, came within 13% of their measured conductivities. Cu, TiC and θ-TaN came within 15% of the lattice's part in published calculations that have that scattering, but W was 4 times as high. Al was about 2 to 3.5 times as high as published even without it. TiN, HfN, TaC and NbC, which were checked for their high values, were 4 to 9 times as high as published lattice parts.", "A separate calculation of its harmonic spectrum, by frozen waves, found no imaginary mode at its own wavevectors."]}, "run_times": {"this_property": ["Drawing of randomly displaced supercells: 1 s on 4 vCPUs (Intel Xeon).", "r²SCAN+rVV10 single point, 162 runs: from 15 s (27 atoms, 3×3×3 k-mesh) to 65 s (45 atoms, 40 k-points) on 16 vCPUs, summing to 83 min.", "phono3py, harmonic phonons, after a fit of force constants to given forces (9 atoms, 1,190 q-points): 36 s on 16 vCPUs (AMD EPYC).", "phono3py, phonon Boltzmann transport by relaxation times with three-phonon scattering, after a fit of force constants to given forces (9 atoms, 1,190 q-points): 3.9 min on 16 vCPUs (Intel Xeon).", "Together these used 23 vCPU-hours."]}}